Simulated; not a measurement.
{"material": "amorphous SiO₂/largely crystalline HfO₂ with an oxide layer of 50% Pb and 50% Sr", "family": "dipole layers between amorphous silica and largely crystalline hafnia", "design": {"dopant": "Sr", "codopant": "Pb", "share": 50}, "added_cations_1e14_per_cm2": {"Pb": 3.63, "Sr": 3.63}, "method": "Learned potentials made this structure. NEP89 quenched the two films, and PET-MAD relaxed them, and then, with every mass set to 25 u, melted the middle of the stack at 5000 K, held it at 3200 K for 4.5 ps, cooled it to 1400 K in 9 ps and then to 100 K, and relaxed it. r²SCAN at 500 eV (PAW, Γ point, dipole correction) then relaxed it for up to 12 steps, towards 0.12 eV/Å. Atoms tagged 0 stayed where the potentials put them, and those tagged 2 moved as one body. The undoped stacks' and crystalline oxides' values were calculated beforehand in the DFT code, with the same PAW files. A threshold shift is the vacuum step of a blank, which is the same stack with a layer of HfO₂, less this stack's.", "check_against_measurements": "This method missed its check: for six elements, differences between mean shifts were 0.32 V off, where 0.25 was allowed and predicting no change gives 0.44. That supports a large change's direction, and not its size. The other quantities are unchecked. No measured shift was compared for Pb. Measured with Sr alone, in other stacks: the most negative of five caps of unknown dose (Kirsch et al., Applied Physics Letters, 2008), whose shifts were 0.25 to 0.6 V in size (Sivasubramani et al., VLSI Symposium 2007).", "limits": "There is no silicon channel, gate metal or fixed charge, and the layer was put at the interface by hand. The potentials have no explicit long-range electrostatics. PET-MAD's energies favour large dipoles more than r²SCAN's do, so it probably exaggerates differences between layers. The slab's free faces can set its gap. The melt's height is fixed by an assumed volume for each oxide, which the added thickness mostly repeats.", "note": "This is one small glass. Its step scatters from glass to glass by 0.6 to 1.2 V, depending on the layer, so only the mean of many is a prediction. A state's shares are as the DFT code divides it among the atoms, and another division would give other shares.", "zero_of_the_shifts": "The blank only adds HfO₂ to HfO₂, which should shift nothing, yet its vacuum step lies 0.26 ± 0.05 V from that of the stack with no layer, for an unknown cause. So the zero of these shifts is unsure by about that much, and those from the blank were mostly more negative than the measured ones.", "threshold_shift_of_all_cells_V": {"mean": -1.064, "standard_error": 0.081, "cells": 126, "mean_from_the_stack_with_no_layer": -0.791}, "r2SCAN": {"vacuum_step_hafnia_less_silica_eV": -0.933, "slab_gap_eV": 2.662, "highest_filled_state_shares": {"Si": 0.01, "O": 0.72, "Hf": 0.04, "Sr": 0.01, "Pb": 0.22}, "lowest_empty_state_shares": {"Si": 0.02, "O": 0.34, "Hf": 0.0, "Sr": 0.05, "Pb": 0.59}, "threshold_shift_V": -0.307, "largest_force_left_eV_per_angstrom": 0.073, "dopants": {"Pb": {"effective_coordination_number": 3.75, "oxygen_bond_angstrom": 2.36, "share_of_its_oxygens_on_Si": 0.64, "share_of_its_oxygens_on_Hf": 0.36}, "Sr": {"effective_coordination_number": 4.87, "oxygen_bond_angstrom": 2.522, "share_of_its_oxygens_on_Si": 0.78, "share_of_its_oxygens_on_Hf": 0.28}}, "Si_O_Si_bridges": 39, "oxygens_on_one_Si": 18, "O_O_bonds": 0}, "structure_from_the_learned_potentials": {"cell_angstrom": [10.5, 10.5, 29.0], "elements": "Si Si O O O O Si Si O Si Si Si O O Si O O O O O Si Si Si O Si Si O O Si Si O Si O O O O O Si Si O O O O O O O O O O O Si O Si O O O Si O O O Si O O O O O O O O Si Si O O O O O Hf Hf Hf O O O Hf O O O O O Hf O Hf O Hf O O O O Hf O O Hf O Hf Hf Hf O O Hf Hf O Hf O O O O O Hf O O O O O Hf Hf Hf O Hf O Hf O O O O O O Hf O O O O O Hf O Hf O O Sr Sr O O O Pb Pb O Sr O Pb O Pb Sr", "tags": "1110111010001000001010101001111100010000111001100100101001011110011001011121111112121222212121211222122211121122221211122121211222111122222211211111111111111111", "positions_angstrom": [[8.591, 7.272, 16.32], [8.113, 1.069, 8.948], [1.819, 5.647, 9.329], [2.651, 1.291, 6.998], [8.585, 8.553, 17.287], [8.117, 10.352, 14.757], [6.418, 4.202, 14.728], [8.625, 1.405, 5.888], [7.007, 6.45, 11.988], [2.862, 2.906, 6.928], [1.826, 6.92, 8.281], [10.411, 3.842, 5.838], [4.517, 5.873, 12.155], [6.499, 3.457, 7.162], [7.624, 4.631, 7.206], [4.256, 3.054, 6.007], [7.015, 5.874, 6.382], [8.949, 10.359, 5.466], [7.618, 8.858, 12.533], [7.37, 8.236, 5.34], [8.549, 9.024, 13.922], [3.783, 0.12, 7.035], [2.088, 4.027, 9.527], [3.461, 9.398, 6.004], [8.037, 7.611, 11.438], [7.291, 8.768, 8.546], [8.755, 1.414, 7.531], [8.765, 1.982, 13.083], [0.44, 1.56, 10.03], [7.59, 3.868, 9.988], [0.41, 2.035, 11.613], [5.948, 5.201, 11.974], [2.096, 7.242, 5.135], [6.136, 8.044, 7.656], [7.091, 1.838, 5.402], [5.045, 8.317, 15.408], [9.135, 4.276, 6.751], [0.604, 6.722, 5.622], [6.324, 7.329, 6.192], [3.176, 3.6, 8.387], [2.885, 8.3, 13.922], [8.245, 7.67, 14.789], [7.307, 2.321, 9.556], [7.843, 4.937, 8.769], [9.776, 2.42, 5.256], [7.371, 8.088, 10.004], [1.62, 8.345, 9.063], [1.421, 3.504, 6.421], [3.222, 7.095, 7.458], [9.479, 0.864, 9.823], [3.409, 7.758, 5.98], [8.639, 8.682, 7.587], [9.65, 2.998, 12.225], [4.869, 7.239, 5.471], [3.15, 9.187, 10.996], [10.0, 7.893, 5.357], [8.78, 8.806, 5.938], [1.574, 0.42, 9.796], [7.026, 10.352, 8.794], [8.85, 3.778, 11.026], [3.747, 9.254, 14.902], [6.189, 4.351, 10.62], [0.813, 2.96, 9.26], [5.224, 0.85, 6.811], [3.758, 9.966, 8.496], [10.385, 4.057, 13.211], [2.633, 3.766, 11.014], [0.204, 5.249, 5.002], [0.657, 6.54, 7.24], [2.576, 9.607, 9.582], [5.748, 2.313, 6.29], [10.103, 9.207, 13.59], [9.052, 9.275, 19.982], [0.542, 2.501, 20.276], [7.888, 2.496, 23.993], [9.932, 6.318, 16.29], [5.268, 6.778, 16.561], [4.688, 4.182, 19.849], [4.77, 7.706, 19.93], [0.917, 6.033, 20.425], [7.387, 6.287, 16.845], [2.638, 6.001, 23.987], [10.422, 7.779, 19.895], [10.329, 2.499, 23.936], [8.565, 3.932, 18.977], [7.89, 5.995, 23.988], [2.631, 9.5, 23.99], [10.283, 7.752, 21.979], [9.034, 7.748, 23.566], [1.07, 7.886, 18.115], [6.447, 9.496, 22.466], [3.764, 9.468, 19.356], [9.035, 0.745, 23.568], [6.303, 5.976, 20.381], [7.56, 4.243, 22.176], [9.119, 6.395, 19.321], [9.789, 2.762, 16.062], [3.781, 0.747, 23.566], [5.033, 0.746, 21.981], [7.562, 0.744, 22.18], [9.946, 4.427, 15.143], [5.034, 7.745, 21.979], [3.781, 7.749, 23.563], [3.784, 4.248, 23.567], [10.324, 0.622, 19.77], [6.227, 9.482, 20.351], [1.08, 4.559, 18.203], [1.198, 6.001, 22.46], [7.514, 9.582, 18.687], [3.772, 6.009, 19.854], [6.448, 5.995, 22.465], [7.561, 7.748, 22.178], [5.033, 4.247, 21.983], [10.285, 0.747, 21.98], [3.828, 2.469, 19.166], [10.33, 6.0, 23.933], [1.447, 6.073, 17.082], [1.028, 0.569, 18.174], [6.096, 2.542, 20.367], [2.311, 7.752, 22.172], [2.313, 0.751, 22.174], [2.949, 9.727, 16.265], [6.447, 2.493, 22.466], [10.391, 4.361, 19.775], [1.195, 9.501, 22.46], [8.696, 0.791, 18.626], [5.017, 0.92, 19.766], [10.325, 9.501, 23.935], [1.198, 2.5, 22.462], [2.636, 2.5, 23.992], [1.464, 4.917, 15.467], [5.647, 4.605, 18.143], [1.104, 9.508, 20.294], [5.956, 2.783, 15.349], [5.072, 9.496, 23.933], [9.035, 4.245, 23.563], [5.078, 2.496, 23.94], [5.08, 6.0, 23.939], [7.883, 9.497, 23.998], [2.312, 4.25, 22.176], [3.408, 6.387, 17.049], [7.399, 5.55, 18.773], [10.284, 4.246, 21.977], [2.199, 9.561, 18.094], [5.305, 5.276, 15.237], [6.097, 0.488, 18.193], [3.688, 3.41, 16.224], [4.894, 8.271, 12.382], [6.262, 4.055, 13.097], [5.98, 7.726, 18.333], [4.44, 10.42, 13.982], [10.219, 0.889, 14.619], [3.068, 1.801, 12.22], [9.555, 7.285, 11.416], [1.121, 8.139, 12.18], [7.958, 4.577, 14.975], [2.474, 5.093, 13.006], [3.13, 3.178, 13.83], [7.749, 2.38, 17.33], [6.502, 1.214, 13.651]]}, "structure_after_r2SCAN": {"cell_angstrom": [10.5, 10.5, 29.0], "elements": "Si Si O O O O Si Si O Si Si Si O O Si O O O O O Si Si Si O Si Si O O Si Si O Si O O O O O Si Si O O O O O O O O O O O Si O Si O O O Si O O O Si O O O O O O O O Si Si O O O O O Hf Hf Hf O O O Hf O O O O O Hf O Hf O Hf O O O O Hf O O Hf O Hf Hf Hf O O Hf Hf O Hf O O O O O Hf O O O O O Hf Hf Hf O Hf O Hf O O O O O O Hf O O O O O Hf O Hf O O Sr Sr O O O Pb Pb O Sr O Pb O Pb Sr", "tags": "1110111010001000001010101001111100010000111001100100101001011110011001011121111112121222212121211222122211121122221211122121211222111122222211211111111111111111", "positions_angstrom": [[8.535, 7.778, 16.275], [8.106, 1.076, 8.952], [1.811, 5.63, 9.309], [2.651, 1.291, 6.998], [8.508, 9.105, 17.2], [7.721, 10.687, 14.652], [6.431, 4.747, 14.676], [8.625, 1.405, 5.888], [6.883, 6.613, 11.982], [2.862, 2.906, 6.928], [1.826, 6.92, 8.281], [10.411, 3.842, 5.838], [4.404, 6.038, 11.953], [6.499, 3.457, 7.162], [7.624, 4.631, 7.206], [4.256, 3.054, 6.007], [7.015, 5.874, 6.382], [8.949, 10.359, 5.466], [7.428, 9.063, 12.443], [7.37, 8.236, 5.34], [8.302, 9.421, 13.821], [3.783, 0.12, 7.035], [2.076, 4.008, 9.526], [3.461, 9.398, 6.004], [7.959, 7.75, 11.497], [7.291, 8.768, 8.546], [8.755, 1.414, 7.531], [8.612, 2.264, 13.179], [0.404, 1.568, 10.066], [7.56, 3.906, 9.998], [0.234, 2.099, 11.623], [5.843, 5.363, 11.875], [2.096, 7.242, 5.135], [6.136, 8.044, 7.656], [7.091, 1.838, 5.402], [4.926, 8.773, 15.377], [9.135, 4.276, 6.751], [0.604, 6.722, 5.622], [6.324, 7.329, 6.192], [3.176, 3.6, 8.387], [2.694, 8.811, 14.024], [8.107, 8.094, 14.748], [7.323, 2.344, 9.577], [7.843, 4.937, 8.769], [9.776, 2.42, 5.256], [7.46, 8.081, 9.972], [1.642, 8.348, 9.07], [1.421, 3.504, 6.421], [3.222, 7.095, 7.458], [9.468, 0.831, 9.813], [3.409, 7.758, 5.98], [8.639, 8.682, 7.587], [9.579, 3.14, 12.262], [4.869, 7.239, 5.471], [3.171, 9.226, 11.03], [10.0, 7.893, 5.357], [8.78, 8.806, 5.938], [1.545, 0.411, 9.881], [7.026, 10.352, 8.794], [8.8, 3.909, 11.049], [3.601, 9.72, 15.0], [6.154, 4.41, 10.608], [0.802, 2.937, 9.253], [5.224, 0.85, 6.811], [3.758, 9.966, 8.496], [10.396, 4.178, 13.212], [2.587, 3.735, 11.019], [0.204, 5.249, 5.002], [0.657, 6.54, 7.24], [2.587, 9.618, 9.61], [5.748, 2.313, 6.29], [9.846, 9.745, 13.515], [9.044, 9.845, 19.95], [0.512, 3.089, 20.295], [7.859, 3.094, 24.026], [9.909, 6.882, 16.198], [5.238, 7.259, 16.573], [4.668, 4.759, 19.876], [4.78, 8.289, 19.962], [0.885, 6.61, 20.466], [7.378, 6.764, 16.855], [2.609, 6.598, 24.02], [10.42, 8.341, 19.92], [10.301, 3.096, 23.969], [8.511, 4.541, 19.109], [7.861, 6.592, 24.021], [2.602, 10.097, 24.024], [10.254, 8.349, 22.012], [9.005, 8.346, 23.599], [1.087, 8.399, 18.156], [6.418, 10.093, 22.499], [3.757, 10.065, 19.44], [9.006, 1.343, 23.601], [6.292, 6.608, 20.417], [7.532, 4.84, 22.21], [9.113, 7.023, 19.262], [9.595, 3.36, 16.102], [3.753, 1.345, 23.599], [5.005, 1.344, 22.014], [7.534, 1.341, 22.213], [9.908, 4.896, 15.051], [5.005, 8.343, 22.012], [3.753, 8.346, 23.596], [3.755, 4.846, 23.601], [10.275, 1.213, 19.776], [6.239, 10.061, 20.368], [0.995, 5.17, 18.194], [1.169, 6.598, 22.493], [7.498, 10.144, 18.67], [3.77, 6.609, 19.866], [6.419, 6.592, 22.498], [7.533, 8.345, 22.211], [5.005, 4.844, 22.016], [10.256, 1.345, 22.013], [3.802, 3.051, 19.225], [10.302, 6.598, 23.966], [1.386, 6.612, 17.004], [0.974, 1.13, 18.201], [6.076, 3.13, 20.388], [2.283, 8.349, 22.205], [2.284, 1.348, 22.208], [2.884, 10.149, 16.405], [6.418, 3.091, 22.499], [10.369, 4.942, 19.802], [1.166, 10.098, 22.494], [8.66, 1.361, 18.611], [4.991, 1.491, 19.803], [10.297, 10.098, 23.969], [1.17, 3.097, 22.496], [2.608, 3.097, 24.025], [1.394, 5.385, 15.43], [5.628, 5.209, 18.172], [1.084, 10.095, 20.309], [6.002, 3.404, 15.471], [5.044, 10.093, 23.967], [9.006, 4.842, 23.597], [5.05, 3.093, 23.973], [5.051, 6.597, 23.972], [7.854, 10.094, 24.032], [2.284, 4.847, 22.21], [3.386, 6.734, 16.957], [7.385, 6.166, 18.821], [10.256, 4.843, 22.011], [2.141, 10.111, 18.233], [5.352, 5.887, 15.114], [6.058, 1.057, 18.22], [3.632, 4.073, 16.17], [4.793, 8.358, 12.593], [6.122, 4.337, 13.11], [5.941, 8.279, 18.315], [4.199, 10.979, 14.14], [9.807, 1.205, 14.879], [2.714, 1.765, 12.655], [9.474, 7.447, 11.684], [0.971, 8.55, 12.29], [7.96, 5.2, 14.738], [2.379, 5.22, 12.742], [3.154, 3.475, 13.852], [7.597, 3.034, 17.475], [6.235, 1.781, 13.715]]}, "run_times": ["melt and quench of 2 cells with the learned potential PET-MAD, 64 runs (160 atoms): 3,573 to 6,079 s each on 4 vCPUs (AMD EPYC, Intel Xeon).", "r²SCAN relaxation, 128 runs (160 atoms): 104 to 586 s each on 16 vCPUs (AMD EPYC, Intel Xeon).", "HSE06 single point, 4 runs (160 atoms): 405 to 635 s each on 16 vCPUs (AMD EPYC)."]}